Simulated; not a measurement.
{"formula": "Na2HfSnTe4", "space_group": "P2/m", "property": "electric field gradients and quadrupole couplings", "method": {"name": "r²SCAN+rVV10", "program": "dft", "known_error": "In our tests on 74 crystals, 83 quadrupole couplings of various elements lay typically 10% from the measured ones, and within 25% four times in five, though small ones can be far off."}, "notes": ["The gradients are for atoms at rest. Vzz is the tensor's principal value of largest size. A coupling is the size of eQVzz/h, for the isotope's tabulated quadrupole moment Q (Stone, IAEA, INDC(NDS)-0833, 2021). A site's number counts its element's sites in the structure's order.", "Spin–orbit coupling is left out, which can move the gradients at and beside Hf, Sn and Te. In our tests it moved some heavy elements' by next to nothing, and Bi's in Bi₂Se₃ by over half."], "caution": "Some of these results are doubtful; see the notes after them.", "values": {"sites": {"Na1": {"Vzz_1e21_V_per_m2": -0.18, "asymmetry": 0.89, "Vzz_axis": "at 43° to its shortest bond (to Te)", "isotope": "23Na", "quadrupole_coupling_size_MHz": 0.46, "highest_NQR_line_MHz": 0.259}, "Na2": {"Vzz_1e21_V_per_m2": -0.13, "asymmetry": 0.8, "Vzz_axis": "towards a neighbouring Te", "isotope": "23Na", "quadrupole_coupling_size_MHz": 0.334, "highest_NQR_line_MHz": 0.184}, "Hf": {"Vzz_1e21_V_per_m2": -13.1, "asymmetry": 0.06, "isotope": "177Hf", "quadrupole_coupling_size_MHz": 1064, "highest_NQR_line_MHz": 228}, "Sn": {"Vzz_1e21_V_per_m2": 1.89, "asymmetry": 0.23}, "Te1": {"Vzz_1e21_V_per_m2": -5.64, "asymmetry": 0.13}, "Te2": {"Vzz_1e21_V_per_m2": 6.34, "asymmetry": 0.99}}}, "structure": {"cell": {"a": 7.658, "b": 4.279, "c": 7.691, "beta": 107.84}, "sites": [["Na", "1a", 0, 0, 0], ["Na", "1e", 0.5, 0.5, 0], ["Hf", "1f", 0, 0.5, 0.5], ["Sn", "1g", 0.5, 0, 0.5], ["Te", "2m", 0.2252, 0, 0.7213], ["Te", "2n", 0.2351, 0.5, 0.2702]], "relaxed_in": "r²SCAN+rVV10", "starting_structure": "a calculated one from the Alexandria database"}, "ground_state": {"method": "r²SCAN+rVV10", "program": "dft", "energy_above_hull_meV_per_atom": 19, "magnetic_order": "none"}, "notes_on_the_results": {"notes": ["At Hf, Sn, Te1 and Te2, a coarser mesh of k-points may change the gradient by up to a quarter, or by 0.04 × 10²¹ V/m² where it is small.", "Where the asymmetry is near 1, Vzz's sign and axis say little.", "The remaining notes are on the crystal's structure and ground state.", "The ground state's bands, in r²SCAN+rVV10, touch or overlap only slightly, and that functional can close a real gap."]}, "run_times": {"this_property": ["r²SCAN+rVV10 single point with electric field gradients, 2 runs (8 atoms): 37 s (784 k-points) and 64 s (1,620 k-points) on 16 vCPUs (Intel Xeon)."]}}